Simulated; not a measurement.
{"formula": "Ba2YbTaO6", "space_group": "Fm-3m", "property": "orbital make-up of the electronic states", "method": {"name": "r²SCAN, with Löwdin's projections of the states", "program": "our DFT code", "known_error": "In our tests on 61 crystals, our DFT code and VASP agreed within 0.05 eV on a centre and 1 point on a share nine times in ten, but another choice of orbitals often changes a share by 10 to 60% of itself, and typically moves a centre by 0.1 eV, or by 0.3 for an early metal's d and 0.7 for a metal's p."}, "notes": ["Our DFT code projects the states on free atoms' orbitals, made orthogonal by Löwdin's method, and our own script averages over energy, so counts and shares are approximate.", "A shell's centre is the mean energy of the middle 80% of its filled states, over all its element's atoms, and its marks are the means around their 10% and 90% points. Its count includes its share of the bonds, so a formally empty shell has one too.", "What a shell has below the lowest energy that is counted, as in the 2s bands of N, O and F, is left out, so its count can be short.", "Energies are from the valence-band top, and states are counted down to −12 eV, or −17 for Ba 5p. A shell may have gaps between its marks, so its centre is a mean and needn't be a level. Weight in a distant band can pull a mark far out, and the centre too.", "The shares of the highest filled and the lowest empty state are means over any states that are degenerate with them. Those within 0.3 eV can differ, since a flatter band nearby can outweigh that state.", "The rest of the states lies in shells that aren't named, such as most elements' outer s, or in no orbital, as between the atoms. Most metals' empty p shells aren't projected on, so their neighbours' counts and shares take in part of that weight.", "The empty d shell of Ba is projected on for the shares, and not for the counts.", "The d shells of Ba and Yb are wide enough to take in part of the neighbours' states, so their weight in the filled states can be too high.", "The remaining notes are on the crystal's structure and ground state.", "r²SCAN binds trivalent Yb too weakly, by about 0.6 eV for each Yb atom beyond its usual error, and divalent YbCl₂ by 0.4, in our tests against measurement. It also puts Yb's filled 4f levels too high, which narrows the gap of a compound of divalent Yb or closes it.", "Beside the open 4f shell of trivalent Ce, Eu or Yb, the gap in r²SCAN usually opens at the 4f levels, and was 4 to 8 times too narrow in our tests on five oxides.", "With spin–orbit coupling a gap in r²SCAN is usually too narrow, so it needn't be nearer the real one than the gap without.", "r²SCAN can choose the wrong magnetic order, or give one to a crystal that really has none."], "caution": "The crystal's structure or ground state is in some doubt; see the notes after the results.", "values": {"filled_shells": {"Ba 5p": {"electrons_per_atom": 5.9, "centre_eV": -11.27, "lower_mark_eV": -11.5, "upper_mark_eV": -10.4}, "Yb 5d": {"electrons_per_atom": 1.4, "centre_eV": -3.13, "lower_mark_eV": -8.2, "upper_mark_eV": -1.7}, "Yb 4f": {"electrons_per_atom": 13.0, "centre_eV": -1.32, "lower_mark_eV": -2.5, "upper_mark_eV": -0.3}, "Ta 5d": {"electrons_per_atom": 2.4, "centre_eV": -3.82, "lower_mark_eV": -4.7, "upper_mark_eV": -3.1}, "O 2p": {"electrons_per_atom": 5.1, "centre_eV": -2.36, "lower_mark_eV": -4.2, "upper_mark_eV": -0.9}}, "shares_within_0.3_eV_of_the_valence_band_top_percent": {"Yb 4f": 83, "O 2p": 15, "Ta 5d": 1, "the rest": 1}, "shares_within_0.3_eV_of_the_conduction_band_bottom_percent": {"Yb 4f": 92, "O 2p": 7, "Ta 5d": 1, "the rest": 1}, "shares_of_the_highest_filled_state_percent": {"Yb 4f": 64, "O 2p": 34, "Ba 5d": 1, "the rest": 1}, "shares_of_the_lowest_empty_state_percent": {"Yb 4f": 96, "O 2p": 2, "Ta 5d": 1, "the rest": 1}, "other_spins_edge_below_the_valence_band_top_eV": 0.44, "other_spins_edge_above_the_conduction_band_bottom_eV": 2.57, "top_and_bottom_have_opposite_spins": false}, "structure": {"cell": {"a": 8.399}, "sites": [["Ba", "8c", 0.25, 0.25, 0.25], ["Yb", "4a", 0, 0, 0], ["Ta", "4b", 0.5, 0.5, 0.5], ["O", "24e", 0.2626, 0, 0]], "relaxed_in": "r²SCAN", "starting_structure": "a measured one from the Crystallography Open Database"}, "ground_state": {"method": "r²SCAN", "program": "our DFT code", "energy_above_hull_meV_per_atom": 0, "magnetic_order": "ferromagnetic", "kind_of_order_is_decided_in_this_method": false}, "notes_on_the_results": {"notes": ["The highest energy at which Ba 5p holds most of the states is −11.03 eV, and the next band begins 6.10 eV above that.", "These states are calculated without spin–orbit coupling, which would split Ba 5p, Ta 5d and Yb 4f.", "The remaining notes are on the crystal's structure and ground state.", "A distortion to a lower symmetry strains the crystal by up to 0.2%, which is averaged out in the structure that is given."]}, "run_times": {"this_property": ["Our DFT code, r²SCAN single point with density of states, 2 runs (10 atoms, 6×6×6 k-mesh, 12×12×12 k-mesh for the density of states, spin-polarised): 31 to 33 s each on 16 vCPUs (AMD EPYC).", "Of these, the runs added for the analysis of the shells (methods run: r²SCAN) used 8.8 vCPU-minutes.", "Of these, the runs added for the analysis of the band edges (methods run: r²SCAN) used 8.3 vCPU-minutes.", "A calculation may also rest on runs that weren't added for it."]}}